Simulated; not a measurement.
{"formula": "Pd8As", "space_group": "I4/mmm", "property": "relaxed structure and formation energy", "method": {"name": "r²SCAN", "program": "dft", "known_error": "On alloys and other crystals with few anions or none in our tests, it missed measured formation enthalpies by 0.05 eV per atom and volumes by 1.5% on average. Its competing phases and elements may have used any of our builds. Put on one zero, their energies agreed within 0.13 meV per atom in nine of ten, but about one magnetic run in fifty ended in another state."}, "notes": ["A learned potential took the relaxation's first steps, and DFT finished it. No distortion of lower symmetry was looked for, except any that an order of spins or orbitals brings, so the crystal may be unstable against one.", "The hull is built from a list of measured and predicted phases of these elements, in the same method. Most of those were relaxed by a learned potential and then loosely by DFT, which in a few left the potential's cell as it was.", "In our tests the cohesive energies of 22 transition metals missed by 0.4 eV per atom on average, and a compound carries its elements' errors in proportion.", "The states at the Fermi level are averaged over about 0.1 eV.", "A label such as Pd1 counts that element's sites, in the structure's order.", "Our list of phases has no other structure of this formula, so none was compared."], "caution": "Some of these results are doubtful; see the notes after them.", "values": {"formation_energy_eV_per_atom": -0.113, "energy_above_hull_meV_per_atom": 69, "cohesive_energy_eV_per_atom": 4.08, "band_gap_eV": 0.0, "states_at_fermi_level_per_eV_per_atom": 1.16, "unenhanced_sommerfeld_coefficient_mJ_per_K2_per_mol_of_atoms": 2.73, "density_g_per_cm3": 11.44, "volume_Å3_per_atom": 14.94, "magnetic_order": "none", "dimensions_of_bonding": 3, "is_polar": false, "nearest_neighbours_Å": {"Pd–As": 2.72, "Pd–Pd": 2.72}, "neighbours": {"Pd1": "10 Pd at 2.72 to 2.80 Å and 2 As at 2.77 Å", "Pd2": "1 As at 2.72 Å and 11 Pd at 2.75 to 2.80 Å", "As": "12 Pd (4 at 2.72 and 8 at 2.77 Å) [AsPd₁₂ cuboctahedron]"}, "lowest_mixture_of_other_formulas": [{"formula": "Pd5As", "space_group": "C2/m", "share_of_atoms": 0.667, "formation_energy_eV_per_atom": -0.273, "structure_is_from": "the Materials Project"}, {"formula": "Pd", "share_of_atoms": 0.333}], "energy_above_that_mixture_meV_per_atom": 69}, "structure": {"cell": {"a": 8.219, "c": 3.98}, "sites": [["Pd", "8h", 0.3345, 0.3345, 0], ["Pd", "8i", 0.3305, 0, 0], ["As", "2a", 0, 0, 0]], "relaxed_in": "r²SCAN", "before_relaxation": {"source": "a guess, made by putting other elements into a known structure and scaling its cell", "space_group": "I4/mmm", "cell": {"a": 8.275, "c": 4.006}, "sites": [["Pd", "8h", 0.333, 0.333, 0], ["Pd", "8i", 0.3337, 0, 0], ["As", "2a", 0, 0, 0]]}}, "notes_on_the_results": {"notes": ["In a separate calculation of its elastic constants at 0 K, a strain lowered the structure's energy, so it came out mechanically unstable. These values are for it undistorted.", "The formation energy is relative to fcc Pd (ferromagnetic in r²SCAN, unlike the real metal; the moments lower that metal by about 10 meV per Pd atom) and black As (not its usual form).", "No lower state came from starting with parallel or opposed spins. The first, coarse run had moments, which died in the relaxation."]}, "run_times": {"relaxation_and_ground_state": ["The learned potential PET-MAD, first guess at the structure, which DFT may not use (9 atoms): 15 s on 4 vCPUs (AMD EPYC).", "r²SCAN single point, 7 runs (9 atoms): from 9 s (81 k-points, spin-polarised) to 18 s (320 k-points, spin-polarised, light settings) on 4 vCPUs (AMD EPYC), summing to 98 s.", "r²SCAN single point, 5 runs (spin-polarised, light settings): from 9 s to 13 s (both of those: 9 atoms, 320 k-points) on 16 vCPUs (AMD EPYC), summing to 52 s.", "r²SCAN relaxation, 2 runs (9 atoms, 320 k-points, spin-polarised, 5 steps): 10 to 14 s each on 16 vCPUs (AMD EPYC).", "r²SCAN single point with band energies (9 atoms, 320 k-points, bands at 159 k-points): 25 s on 4 vCPUs (AMD EPYC).", "Together these used 29 vCPU-minutes."]}}